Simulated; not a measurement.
{"property": "capture of carriers at a defect's level", "host": "SiGe, ordered as zinc blende (the real alloy is random)", "formula": "SiGe", "space_group": "F-43m", "defect": "S on a site of Si", "symbol": "S_Si", "level": "(+1/0)", "series": ["Capture at the levels of S_Si in SiGe, ordered as zinc blende (the real alloy is random)", "Capture at the (+1/0) level of S_Si in SiGe, ordered as zinc blende (the real alloy is random), alone and with a neighbouring defect", "Capture at the (+1/0) level of defects on a site of Si in SiGe, ordered as zinc blende (the real alloy is random)", "Capture at the (+1/0) level of S on a group-IV site, in several hosts"], "method": "Every value is calculated by DFT, and not measured, in our plane-wave PAW DFT code. Each is under its method's name: the screened hybrid HSE06; DD-r²SCAN, which is r²SCAN with a share of 1/ε∞ = 0.081 of unscreened exact exchange; the middle-range hybrid HISS; or plain r²SCAN, whose gap is too narrow. The cell has 216 sites, on r²SCAN's lattice, with a shifted 2×2×2 k-mesh and smooth cutoffs centred on 360 eV (HSE06 and HISS) and 390 eV (DD-r²SCAN and r²SCAN). The defect's runs and the band edges take large frozen cores for Ge. Each charge's start came from a search of many sites, shapes and spins in r²SCAN and HSE06. HSE06 relaxed those starts. To find two states that a downhill path joins, one charge's structure is then given the other charge and relaxed. Each method relaxed both states at those spins, and followed each along the line through the minima, with closed shells kept unpolarised. Lower electronic states were searched for at both minima's structures, and not at the other points. The points take a looser SCF tolerance than the default, which moved a test's energy by under 0.2 meV. Where the carrier leaves its orbital on the defect, the difference of the two curves is extended as a straight line. Levels have Kumagai and Oba's correction (Phys. Rev. B 89, 195205), and count from that method's own band edges. Cross-sections follow Alkauskas, Yan and Van de Walle (Phys. Rev. B 90, 075202), on each method's anharmonic curves. All take HSE06's electron–phonon coupling with the bands within 26 meV of the edge, uncorrected for the cell's charge, and a point charge's Sommerfeld factor at HSE06's harmonic mean mass. That analysis is by our own code. There is no spin–orbit coupling, dispersion term, vibrational entropy or narrowing of the gap by vibrations.", "lab_check": {"result": "This kind missed most of the marks that were set before it was compared with measurements. Only its levels passed. The figures are HSE06's, mostly for Si, Ge and GaN, and no gate oxide or silicon nitride was checked.", "levels": "Passed in HSE06 and DD-r²SCAN, and missed in the other two. 55 of 57 were found, and missed by 0.13 eV on average (10% of the gap), and by up to 0.67. DD-r²SCAN's missed by 0.13, HISS's by 0.18 and r²SCAN's by 0.28. Differences within a host missed by 0.14 eV, which is 90% of their mean size, though those over 0.2 eV had the right sign in 93% of pairs. The only three in oxides (Ga₂O₃ and ZnO) were all about 0.4 eV too shallow (34 to 71% of their depth). HSE06's gaps of GaN and AlN are 8% too narrow, and the other hybrids' 5 to 16% too wide. Oxides' gaps may be further off.", "relaxation_energies": "Missed. 20 were too large by 0.17 eV on average (53% of the measured mean), as an offset and not a factor, and the other hybrids' were larger still. In GaN about 0.07 eV of that comes from how the measured ones are defined. Changes within a host were good to 28%, and those over 0.1 eV had the right sign in 96% of pairs. Ten phonon energies were 37% too low, largely as they leave out the ions beyond the cell.", "light": "Missed. All 16 energies were too low, by 0.45 eV on average (17%; DD-r²SCAN's missed by 12% and HISS's by 11%) and by up to 1.3 in ZnO, though changes over 0.2 eV within a host all had the right sign. Ten widths in GaN were within 11% on average, but their order was unreliable.", "cross_sections": "Missed badly. 30 of 44 got a value. The 16 that release under three times their relaxation energy were off by a median factor of 10, and by up to 10⁵. The other 14 were off by a median factor of about 6,000, and by up to 10¹⁰ or more, nearly all too low, as were all 7 at attractive centres.", "barriers": "Missed. The cross-sections' own had a value for only 11, which missed by 0.02 eV on average, or as much as their size. Of the 16 classical barriers on the curves, 8 were under 0.1 eV, and the rest were 0.12 to 2.3 eV. So a high barrier or a small cross-section here doesn't show that the real capture is slow."}, "known_error": "A random sample, of 69 levels of 25 defects, was repeated in HSE06 in a cell about twice as large, at one k-point. In gaps over 2 eV the levels moved by 0.3% of the gap on average, the relaxation energies by 1.5% of their mean and the barriers by 5% of theirs. In narrower gaps those were 1.3%, 7% and 27%, the last mostly in a few cases. Cross-sections typically moved under twofold, but at worst by over 10⁵ (in Ge). By the later, fuller set of those repeats, about one in nine distances between the minima, and one in seven Huang–Rhys factors, moved by 10% or more. Searching 26 crossings in all coordinates changed their barriers by about 20% of their mean, and lowered 5 by over 0.1 eV. In a small cell, VASP's HSE06 repeated 172 sums of the two relaxation energies to 0.3% of their mean in the wider gaps, and to 0.5% in the narrower. In one more it ended in another electronic state, and was 55% higher. A barrier that rests on an extended curve is rough. Searching 47 defects again, with three times the random moves, found a state that was over 0.1 eV lower at 5 of their 154 stable charges (3%), all in oxides.", "definitions": "Q is the mass-weighted distance along the straight line from the higher charge's minimum (x = 0) to the lower's (x = 1). A charge's relaxation energy is its energy at the other's structure above its own minimum. Its phonon energy is from the cell's curvature along Q about that minimum, and its Huang–Rhys factor counts the phonons in its relaxation. A barrier on the curves is the least classical energy at which the two states meet, with the carrier at its band's edge. Tunnelling or a crossing off the line can make a real activation energy far lower, and a repulsive centre's field adds to it. Marcus's is (released − λ)²/4λ, for the mean relaxation energy λ, where the two are within twofold. A capture is inverted if it releases more than the final charge's relaxation energy. Light's energies are vertical ones, between the level and that band's edge. They're given where they lie in the gap and both charges keep the carrier on the defect, and don't show that it glows. A width is at half height, for a Gaussian. It takes one vibration along the line for all those in the cell, and so is narrower than they would give wherever soft and stiff ones both take part. A cross-section is for direct capture by many phonons alone, into one final structure, and is the coefficient over √(3kT/m), with the density-of-states mass. It leaves out capture through excited or hydrogen-like states, other vibrations, Auger capture and light, so a real one can be far larger. The carrier is taken to be in its band, though many oxides trap holes by themselves. A host's atom between the sites, with an empty site beside it, has sometimes just swung aside by about 1 Å, with its bonds whole. A small v is a vacancy.", "band_gap_eV": {"HSE06": 1.09, "DD-r²SCAN": 1.1, "HISS": 1.35, "r²SCAN": 0.77}, "level_above_valence_band_eV": {"HSE06": 0.78, "DD-r²SCAN": 0.73, "HISS": 1.04, "r²SCAN": 0.5}, "distance_between_the_minima_u½Å": {"HSE06": 0.54, "DD-r²SCAN": 0.54, "HISS": 0.52, "r²SCAN": 0.51}, "longest_move_of_an_atom_Å": {"HSE06": 0.01, "DD-r²SCAN": 0.02, "HISS": 0.01, "r²SCAN": 0.01}, "states": [{"charge": 1, "net_spin_μB": 1, "structure_in_HSE06": "One S lies on a 4-fold site of Si, with 4 Ge at 2.52 Å.", "relaxation_energy_eV": {"HSE06": 0.03, "DD-r²SCAN": 0.03, "HISS": 0.03, "r²SCAN": 0.02}, "phonon_energy_meV": {"HSE06": 27, "DD-r²SCAN": 28, "HISS": 29, "r²SCAN": 27}, "Huang_Rhys_factor": {"HSE06": 0.95, "DD-r²SCAN": 0.97, "HISS": 0.93, "r²SCAN": 0.88}}, {"charge": 0, "net_spin_μB": 0, "structure_in_HSE06": "One S lies on a 4-fold site of Si, with 4 Ge at 2.53 Å.", "relaxation_energy_eV": {"HSE06": 0.03, "DD-r²SCAN": 0.03, "HISS": 0.03, "r²SCAN": 0.02}, "phonon_energy_meV": {"HSE06": 27, "DD-r²SCAN": 28, "HISS": 29, "r²SCAN": 27}, "Huang_Rhys_factor": {"HSE06": 0.93, "DD-r²SCAN": 0.95, "HISS": 0.92, "r²SCAN": 0.85}}], "electron_capture": {"reaction": "S_Si(+1) + e⁻ → S_Si(0)", "centre": "attractive", "energy_released_eV": {"HSE06": 0.31, "DD-r²SCAN": 0.37, "HISS": 0.31, "r²SCAN": 0.27}, "barrier_rests_on_an_extended_curve_in": "HSE06, DD-r²SCAN, HISS and r²SCAN", "barrier_on_the_curves_eV": {"HSE06": 1.01, "DD-r²SCAN": 1.75, "HISS": 0.98, "r²SCAN": 0.93}, "Marcus's_barrier_eV": {"HSE06": 0.76, "DD-r²SCAN": 1.08, "HISS": 0.76, "r²SCAN": 0.64}, "emitted_light_eV": {"HSE06": 0.28, "DD-r²SCAN": 0.34, "HISS": 0.28, "r²SCAN": 0.25}, "its_width_at_0_K_eV": {"HSE06": 0.06, "DD-r²SCAN": 0.06, "HISS": 0.06, "r²SCAN": 0.06}, "absorbed_light_that_frees_the_carrier_eV": {"HSE06": 0.33, "DD-r²SCAN": 0.39, "HISS": 0.34, "r²SCAN": 0.29}, "doubts_on_the_cross_section": "In HSE06 the capture releases over three times its relaxation energy, where one vibration gives far too little, and other routes usually take over. An attractive centre often captures much faster through its hydrogen-like states.", "direct_multiphonon_cross_section_at_300_K_cm²": {"HSE06": 3.7e-19, "DD-r²SCAN": 4.9e-21, "HISS": 5.3e-19, "r²SCAN": 2.3e-18}, "its_range_among_the_hybrids_in_decades": 2.0, "in_HSE06": {"coupling_eV_per_u½Å": 0.026, "coupling_taken_at": "S_Si(0)", "Sommerfeld_factor_at_300_K": 6.7, "coefficient_at_300_K_cm³_per_s": 7.5e-12, "cross_section_cm²": {"150 K": 6.2e-20, "450 K": 1.8e-18}, "its_activation_energy_near_300_K_eV": 0.09}}, "hole_capture": {"reaction": "S_Si(0) + h⁺ → S_Si(+1)", "centre": "neutral", "energy_released_eV": {"HSE06": 0.78, "DD-r²SCAN": 0.73, "HISS": 1.04, "r²SCAN": 0.5}, "barrier_on_the_curves_eV": {"HSE06": "over 2.5", "DD-r²SCAN": "over 2.5", "HISS": "over 2.5", "r²SCAN": 2.24}, "Marcus's_barrier_eV": {"HSE06": "over 2.5", "DD-r²SCAN": "over 2.5", "HISS": "over 2.5", "r²SCAN": 2.42}, "emitted_light_eV": {"HSE06": 0.76, "DD-r²SCAN": 0.7, "HISS": 1.01, "r²SCAN": 0.48}, "its_width_at_0_K_eV": {"HSE06": 0.06, "DD-r²SCAN": 0.06, "HISS": 0.07, "r²SCAN": 0.06}, "absorbed_light_that_frees_the_carrier_eV": {"HSE06": 0.81, "DD-r²SCAN": 0.76, "HISS": 1.07, "r²SCAN": 0.53}, "doubts_on_the_cross_section": "In HSE06 the capture releases over three times its relaxation energy, where one vibration gives far too little, and other routes usually take over. The coupling along the line is very weak, as it is where symmetry forbids it, so other vibrations, or a band just past the edge, may carry the capture.", "direct_multiphonon_cross_section_at_300_K_cm²": {"HSE06": "under 1e-24", "DD-r²SCAN": "under 1e-24", "HISS": "under 1e-24", "r²SCAN": "under 1e-24"}, "in_HSE06": {"coupling_eV_per_u½Å": 0.0, "coupling_taken_at": "S_Si(+1)", "Sommerfeld_factor_at_300_K": 1.0}}, "agreement_between_methods": {"the_level_lies": {"in the gap's upper half": "HSE06, DD-r²SCAN, HISS and r²SCAN"}, "the_lower_barrier_on_the_curves_is": {"the electron's": "HSE06, DD-r²SCAN, HISS and r²SCAN"}, "the_electron's_capture_is": {"inverted": "HSE06, DD-r²SCAN, HISS and r²SCAN"}, "the_hole's_capture_is": {"inverted": "HSE06, DD-r²SCAN, HISS and r²SCAN"}, "range_of_λ_among_the_hybrids_as_percent_of_its_mean": 4}, "atoms_in_HSE06": {"orbital_that_takes_the_carrier": "By Löwdin's projections at x = 0.5 and one k-point, which can make like atoms differ, it has 13% on Ge4 (mostly p), 13% on Ge3 (mostly p), 13% on Ge1 (mostly p), 10% on Ge2 (mostly p) and 10% on S1 (mostly s), and 10% on the half of the atoms that is furthest from the defect.", "bonds_and_near_distances_that_change_most_Å_from_+1_to_0": ["Ge3–Si4 2.393 → 2.379", "Si5–Ge4 2.393 → 2.379", "Ge3–Si3 2.393 → 2.379", "Si2–Ge4 2.393 → 2.379", "Ge3–Si7 2.393 → 2.379", "Ge2–Si1 2.393 → 2.379"], "columns": "atom | place at x = 0, in Å from the defect's middle | move to x = 1, in Å | moments at x = 0 and 1, in μB", "nearest_atoms": ["S1 | 0.00 0.00 0.00 | 0.00 0.00 0.00 | 0.06 0.00", "Ge1 | 1.46 -1.45 1.46 | 0.00 0.00 0.01 | 0.11 0.00", "Ge2 | -1.46 1.46 1.45 | -0.01 0.01 0.01 | 0.11 0.00", "Ge3 | 1.45 1.46 -1.46 | 0.01 0.01 -0.01 | 0.11 0.00", "Ge4 | -1.46 -1.45 -1.46 | -0.01 -0.01 -0.01 | 0.11 0.00", "Si1 | -2.79 -0.03 2.78 | 0.00 0.01 0.00 | 0.01 0.00", "Si2 | 0.03 -2.78 -2.79 | -0.01 0.00 0.00 | 0.01 0.00", "Si3 | 2.78 -0.03 -2.79 | 0.00 0.01 0.00 | 0.01 0.00", "Si4 | 2.78 2.79 0.03 | 0.00 0.00 -0.01 | 0.01 0.00", "Si5 | -2.79 -2.78 0.03 | 0.00 0.00 -0.01 | 0.01 0.00", "Si6 | -2.79 2.79 -0.03 | 0.00 0.00 0.01 | 0.01 0.00", "Si7 | -0.03 2.79 -2.79 | 0.01 0.00 0.00 | 0.01 0.00", "Si8 | -2.79 0.03 -2.79 | 0.00 -0.01 0.00 | 0.01 0.00"]}, "curves_in_HSE06": {"columns": "x | Q in u½Å | the cell's energy in eV above its own minimum, of S_Si(+1) | of S_Si(0). Brackets mark a point that the curve leaves out, as one charge's electrons are changing their state there or before it, and a dash one that wasn't obtained.", "points": ["-10.45 | -5.60 | 2.578 | (2.931)", "-7.55 | -4.05 | 1.389 | (1.717)", "-4.88 | -2.61 | 0.592 | 0.840", "-2.32 | -1.24 | 0.137 | 0.276", "0.00 | 0.00 | 0.000 | 0.026", "0.50 | 0.27 | 0.006 | 0.006", "1.00 | 0.54 | 0.026 | 0.000", "3.33 | 1.78 | 0.294 | 0.144", "5.74 | 3.08 | 0.891 | 0.608", "8.14 | 4.36 | 1.826 | 1.408", "10.62 | 5.69 | 3.167 | 2.609"]}, "host_crystal": {"primitive_cell_Å": ["2.7734 -2.7734 0.0000", "-2.7734 0.0000 -2.7734", "2.7734 2.7734 0.0000"], "supercell_matrix": [[3, 6, 3], [3, 0, 3], [3, 0, -3]], "nearest_image_Å": 16.6, "means_over_directions_in_HSE06": {"optical_permittivity": 12.37, "static_permittivity": 12.4}, "masses_of_one_band_and_valley_in_HSE06": {"electron": {"density_of_states": 0.33, "harmonic_mean": 0.26}, "hole": {"density_of_states": 0.46, "harmonic_mean": 0.16}}}, "run_times": ["HSE06 relaxation and search for lower electronic states in our DFT code, 3 runs (216 atoms): 32 to 42 s each on one H100.", "HSE06 in our DFT code: both charges' relaxations, the points of both curves, and the searches for lower electronic states (216 atoms): 308 s on one H100.", "HSE06 relaxation of the perfect supercell, and band edges in the primitive cell, in our DFT code (216 atoms): 20 s on one H200.", "HSE06 electron–phonon couplings with the band edges in our DFT code (216 atoms): 314 s on one H100.", "DD-r²SCAN in our DFT code: both charges' relaxations, the points of both curves, and the searches for lower electronic states (216 atoms): 445 s on one H100.", "DD-r²SCAN relaxation of the perfect supercell, and band edges in the primitive cell, in our DFT code (216 atoms): 28 s on one H200.", "HISS in our DFT code: both charges' relaxations, the points of both curves, and the searches for lower electronic states (216 atoms): 308 s on one H100.", "HISS relaxation of the perfect supercell, and band edges in the primitive cell, in our DFT code (216 atoms): 24 s on one H200.", "r²SCAN in our DFT code: both charges' relaxations, the points of both curves, and the searches for lower electronic states (216 atoms): 3,594 s on 32 vCPUs (Intel Xeon).", "r²SCAN relaxation of the perfect supercell, and band edges in the primitive cell, in our DFT code (216 atoms): 45 s on 32 vCPUs (AMD EPYC)."]}